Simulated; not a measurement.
{"formula": "K4BeP2", "space_group": "R-3m", "property": "point defect", "of": {"defect": "interstitial K"}, "method": {"name": "r²SCAN+rVV10 supercell at one k-point, searched from several starting structures in PBEsol, corrected for its size, and set against HSE06's band edges", "program": "VASP 6.6.1, with our DFT code for the band edges and the permittivity, and pydefect 0.10.1 for the correction"}, "notes": ["Charges from +1 to −1 were calculated, in a supercell of 56 atoms whose images lie 11.1 Å apart. There, at one mean-value k-point, away from Γ, VASP relaxed six defect structures with PBEsol, and then, with r²SCAN+rVV10, the best at each charge that the defect held. A relaxation stops, often at its first step in the second functional, once it is predicted to gain under 4 meV more in the first or 8 meV in the second, and that gain is counted. One that runs out of steps may have up to 50 meV left. The size correction (after Kumagai and Oba) uses a static permittivity of 6.4 to 10.0 by axis.", "Only its likeliest places were calculated, so a lower one may have been missed. Only the nearest neighbours are listed, so longer bonds may be left out.", "The remaining notes are on the crystal's structure and ground state.", "The gap in r²SCAN+rVV10 is typically 20 to 30% too narrow, by our tests."], "structure": {"cell": {"a": 5.529, "c": 25.056}, "sites": [["K", "6c", 0, 0, 0.2085], ["K", "6c", 0, 0, 0.3761], ["Be", "3a", 0, 0, 0], ["P", "6c", 0, 0, 0.0791]], "relaxed_in": "r²SCAN+rVV10", "starting_structure": "a measured one from the Crystallography Open Database"}, "values": {"host_band_gap_eV": 1.89, "stable_charges": [1, 0], "transition_levels": [{"charges": "+1/0", "above_valence_band_eV": 1.81, "below_conduction_band_eV": 0.08, "kind": "shallow donor"}], "formation_energy_with_fermi_level_at_valence_band_top_eV": {"+1": -1.25, "0": 0.55}, "formation_energy_with_fermi_level_in_mid_gap_eV": -0.31, "growth_for_these_energies": {"favours_the_defect": "most", "chemical_potentials_from_elements_at_0_K_eV": {"K": 0.0}, "in_equilibrium_with": ["elemental K"]}, "opposite_growth": {"chemical_potentials_from_elements_at_0_K_eV": {"K": -0.34}, "in_equilibrium_with": ["solid KBeP from OQMD", "solid K₅P₄ (structure by analogy)"], "adds_to_formation_energy_eV": 0.34}}, "ground_state": {"method": "r²SCAN+rVV10", "program": "our DFT code", "energy_above_hull_meV_per_atom": 0, "magnetic_order": "none"}, "notes_on_the_results": {"notes": ["Aligned by the mean electrostatic potential, HSE06's valence-band top lies 0.25 eV below r²SCAN+rVV10's, and its conduction-band bottom 0.12 eV above r²SCAN+rVV10's, whose gap is 1.51 eV with the supercell's settings. Unless it is said below, a deep level stays put while those edges move, so its depth changes by that edge's shift.", "The level (+1/0) is shallow: no deeper state of its electron was found by a search that began in PBEsol, and a hydrogen-like model with a calculated band mass of 0.33 free-electron masses binds it by roughly 0.081 eV.", "At a charge of +1, it has 8 K at 3.51 to 3.57 Å and 6 P at 3.68 to 3.77 Å.", "With the Fermi level less than 1.25 eV above the valence-band top its energy is below zero, so it would form until it had pushed the Fermi level back."], "on_the_method": {"known_error": "This sort of defect wasn't checked systematically, but donors' levels deeper than 0.1 eV were 0.4 eV from measured ones on average, and anion vacancies' 0.6 eV; formation energies were 0.5 eV off for Schottky and Frenkel pairs, nearly all in halides, and a like calculation of neutral oxygen vacancies was 0.8 eV off."}}, "run_times": {"this_property": ["Our DFT code, r²SCAN single point, 2 runs (7 atoms): 3 s (49 k-points) and 6 s (196 k-points) on 4 vCPUs (AMD EPYC).", "Our DFT code, r²SCAN single point with band energies, 2 runs (7 atoms, 49 k-points): 3 s (bands at 9 k-points) and 7 s (bands at 36 k-points) on 4 vCPUs (AMD EPYC).", "Our DFT code, HSE06 single point with band energies (7 atoms, 49 k-points, bands at 1 k-point): 20 s on 16 vCPUs (Intel Xeon).", "Our DFT code, r²SCAN single point with band energies (7 atoms, 108 k-points, bands at 4 k-points): 5 s on 4 vCPUs (Intel Xeon).", "Our DFT code, r²SCAN DFPT Γ-point phonons, permittivity and Born charges with their ground state (7 atoms, 108 k-points, further k-points of its own for the field's response): 24 s on 16 vCPUs (Intel Xeon).", "pydefect, finite-size charge corrections, 6 runs: 2 to 3 s each on 4 vCPUs (AMD EPYC), summing to 15 s.", "Its runs, timed or not, include those on the perfect crystal, and any on an element, but not those behind its hull of competing phases."]}}